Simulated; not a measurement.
{"formula": "Ti4Rh5Ga", "space_group": "P4/mmm", "property": "optical response and colour of a metal", "method": {"name": "r²SCAN", "program": "dft", "known_error": "In our tests on 21 metals, its reflectance near 633 nm missed the measured one by 4 percentage points in the median, but by 19 to 28 in copper, TiN and AuAl₂, and in an earlier test by 38 in VN."}, "notes": ["The spectrum is that of independent particles, without local fields or spin–orbit coupling. The free electrons' damping isn't calculated, but taken as 0.1 eV. The transitions between bands are smeared by 0.1 eV, and their lifetimes, which would smooth peaks and dips, are left out.", "A reflectance is a flat surface's at normal incidence, and the colour is that of its mirror reflection in daylight. They and ε are means over polarisations. The film is free-standing and has that mean ε, and the sunlight is AM1.5G. The sphere is far smaller than the wavelength, and a value for a range is a mean over photon energy. The dip is the lowest clear local minimum from 390 to 750 nm, and its place is only rough.", "The lowest plasmon is taken as the first energy at which ε₁ rises through zero with an ε₂ under 2, or under 5 if that zero is sharp. The strongest peak of energy loss can lie far higher. Over 8 eV ε₁ often grazes zero, so the plasmon can be many eV wide, and another zero could have counted. Its energy hasn't been tested against measurement."], "structure": {"cell": {"a": 3.145, "c": 14.698}, "sites": [["Ti", "2g", 0, 0, 0.1001], ["Ti", "2g", 0, 0, 0.3043], ["Rh", "1c", 0.5, 0.5, 0], ["Rh", "2h", 0.5, 0.5, 0.2026], ["Rh", "2h", 0.5, 0.5, 0.4019], ["Ga", "1b", 0, 0, 0.5]], "relaxed_in": "r²SCAN", "starting_structure": "a calculated one from the Alexandria database"}, "values": {"unscreened_plasma_energy_of_free_electrons_eV": 4.45, "least_unscreened_plasma_energy_over_polarisations_eV": 1.24, "polarisation_of_plasmon_and_onset": "across c", "lowest_plasmon_eV": 11.61, "interband_onset_eV": null, "reflectance_percent": {"450 nm": 49, "550 nm": 44, "633 nm": 41, "650 nm": 41}, "permittivity_at_633_nm": {"ε1": 7.4, "ε2": 13}, "dip_in_reflectance": {"wavelength_nm": 650, "reflectance_percent": 41}, "interband_ε2": {"0.5 eV": 58, "0.75 eV": 37, "1 eV": 26, "1.25 eV": 20, "1.5 eV": 18, "2 eV": 13, "3 eV": 21, "5 eV": 13}, "colour_CIELAB": {"L*": 72, "a*": -1, "b*": -5, "C*": 6}, "sunlight_absorbed_by_an_opaque_piece_percent": 45, "daylight_through_a_10_nm_film_percent": 27, "width_of_hyperbolic_range_eV": 0.0, "absorption_of_a_small_sphere_in_water_um2_per_um3": {"400 to 700 nm": 9.3, "700 to 1350 nm": 7.4}, "mean_interband_ε2_from_800_to_2500_nm": 29}, "ground_state": {"method": "r²SCAN", "program": "dft", "energy_above_hull_meV_per_atom": 73, "magnetic_order": "none"}, "notes_on_the_results": {"notes": ["The free electrons' plasma energy is 4.45 eV (5.4 across c and 1.2 along c). The plasmon is given for light polarised across c, where the crystal conducts best. That polarisation's ε₁ first rises through zero at 1.63 eV, but with an ε₂ of 12 that is too damped to count as a plasmon. The lowest zero that is sharp, or has little loss, is the plasmon at 11.61 eV.", "Up to 8 eV, the mean ε₂ of the transitions between bands has a local peak of 26 at 3.4 eV. For light polarised across c, the ε₂ of the transitions between bands is already over 1 at 0.3 eV, the lowest energy that is looked at, so no onset is given. A clear window, in which it stays under 1 just above the plasmon, is looked for only where the plasmon lies under 5 eV.", "At 633 nm, by axis, ε is 7.8 + 11i across c and 6.8 + 19i along c. Depending on the polarisation, it reflects 37% across c and 49% along c, a contrast of 11 points by the unrounded values.", "Between 0.5 and 5 eV, a small sphere of it in water absorbs with its most prominent peak at 1.68 eV, where its cross-section for each volume is 12 μm² per μm³ and ε is 1.1 + 11i for the polarisation that absorbs most. By 5 eV that cross-section has risen further, to 38. The sphere's plasmon needs ε₁ near −3.5 and a small ε₂.", "From 0.94 eV to 1.63 eV, ε₁ is negative for one polarisation and positive for another, and that is the widest of several such stretches. But to count as hyperbolic it has to be larger in size than ε₂ in both, and no such range is 0.05 eV wide. Within that stretch it comes nearest at 1.12 eV, where ε is −16 + 19i across c and 5.7 + 36i along c."]}, "run_times": {"this_property": ["r²SCAN single point with independent-particle optics (10 atoms, 392 k-points, 168 bands, k·p interpolation between the k-points): 2.4 min on 4 vCPUs (AMD EPYC)."]}}